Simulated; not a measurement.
{"material": "amorphous SiO₂/largely crystalline HfO₂ with an oxide layer of 75% Be and 25% Ca", "family": "dipole layers between amorphous silica and largely crystalline hafnia", "design": {"dopant": "Be", "codopant": "Ca", "share": 25}, "added_cations_1e14_per_cm2": {"Be": 5.44, "Ca": 1.81}, "method": "Learned potentials made this structure. NEP89 quenched the two films, and PET-MAD relaxed them, and then, with every mass set to 25 u, melted the middle of the stack at 5000 K, held it at 3200 K for 4.5 ps, cooled it to 1400 K in 9 ps and then to 100 K, and relaxed it. r²SCAN at 500 eV (PAW, Γ point, dipole correction) then relaxed it for up to 12 steps, towards 0.12 eV/Å. Atoms tagged 0 stayed where the potentials put them, and those tagged 2 moved as one body. The undoped stacks' and crystalline oxides' values were calculated beforehand in the DFT code, with the same PAW files. A threshold shift is the vacuum step of a blank, which is the same stack with a layer of HfO₂, less this stack's.", "check_against_measurements": "This method missed its check: for six elements, differences between mean shifts were 0.32 V off, where 0.25 was allowed and predicting no change gives 0.44. That supports a large change's direction, and not its size. The other quantities are unchecked. No measured shift was compared for Be. No measured shift was compared for Ca.", "limits": "There is no silicon channel, gate metal or fixed charge, and the layer was put at the interface by hand. The potentials have no explicit long-range electrostatics. PET-MAD's energies favour large dipoles more than r²SCAN's do, so it probably exaggerates differences between layers. The slab's free faces can set its gap. The melt's height is fixed by an assumed volume for each oxide, which the added thickness mostly repeats.", "note": "This is one small glass. Its step scatters from glass to glass by 0.6 to 1.2 V, depending on the layer, so only the mean of many is a prediction. A state's shares are as the DFT code divides it among the atoms, and another division would give other shares.", "zero_of_the_shifts": "The blank only adds HfO₂ to HfO₂, which should shift nothing, yet its vacuum step lies 0.26 ± 0.05 V from that of the stack with no layer, for an unknown cause. So the zero of these shifts is unsure by about that much, and those from the blank were mostly more negative than the measured ones. This layer's mean shift is negative from the blank and positive from the stack with no layer, so the calculation doesn't show which way it moves a threshold.", "threshold_shift_of_all_cells_V": {"mean": -0.222, "standard_error": 0.069, "cells": 128, "mean_from_the_stack_with_no_layer": 0.042}, "r2SCAN": {"vacuum_step_hafnia_less_silica_eV": -1.321, "slab_gap_eV": 3.878, "highest_filled_state_shares": {"O": 0.95, "Si": 0.04, "Hf": 0.0, "Be": 0.0, "Ca": 0.01}, "lowest_empty_state_shares": {"O": 0.49, "Si": 0.5, "Hf": 0.0, "Be": 0.0, "Ca": 0.01}, "threshold_shift_V": -0.323, "largest_force_left_eV_per_angstrom": 0.114, "dopants": {"Be": {"effective_coordination_number": 3.13, "oxygen_bond_angstrom": 1.567, "share_of_its_oxygens_on_Si": 0.59, "share_of_its_oxygens_on_Hf": 0.53}, "Ca": {"effective_coordination_number": 5.38, "oxygen_bond_angstrom": 2.399, "share_of_its_oxygens_on_Si": 0.67, "share_of_its_oxygens_on_Hf": 0.42}}, "Si_O_Si_bridges": 40, "oxygens_on_one_Si": 15, "O_O_bonds": 0}, "structure_from_the_learned_potentials": {"cell_angstrom": [10.5, 10.5, 28.0], "elements": "O Si Si O O Si Si O O Si O O Si O O O O O Si O O O O O O O O O Si O O Si O O O Si Si O O O Si O O O Si O O Si O O Si Si Si O Si O O O O Si O O Si Si Si O Si Si O O O O O O Hf O Hf Hf O O O O Hf Hf O Hf O O O O O O Hf Hf O O Hf Hf O O Hf O O Hf Hf O O O O Hf Hf O O Hf O O Hf O O O O O Hf O O Hf O Hf O Hf O O O O Hf O O O Hf O O O O Hf O Be Be O Ca O Be Be Be Be O O O O Ca O", "tags": "0111010000010110100011110101010100000000111101111010001110010101110110011122112221212211122212112211221222211112112111221212121112222212112211211111111111111111", "positions_angstrom": [[0.079, 10.281, 7.82], [7.165, 2.825, 13.574], [6.682, 5.144, 11.49], [0.801, 3.577, 9.952], [1.404, 2.57, 7.616], [7.097, 3.124, 9.286], [5.028, 10.358, 7.184], [2.867, 2.865, 5.506], [10.083, 4.404, 7.839], [9.795, 4.608, 6.228], [2.537, 8.238, 8.588], [6.928, 1.614, 12.518], [1.362, 2.436, 5.994], [7.479, 8.882, 12.949], [5.255, 10.417, 11.307], [9.0, 10.304, 5.66], [7.343, 6.585, 11.499], [5.268, 10.115, 8.763], [1.043, 3.939, 8.416], [8.203, 4.44, 5.877], [0.57, 9.293, 10.019], [5.187, 5.555, 12.01], [1.798, 1.584, 12.516], [0.991, 6.752, 10.325], [4.459, 1.349, 6.88], [10.06, 2.879, 12.055], [0.972, 0.906, 5.604], [4.732, 7.929, 10.551], [0.024, 10.211, 6.182], [0.496, 3.1, 14.492], [4.045, 9.175, 6.651], [5.69, 1.476, 11.442], [6.815, 3.069, 7.66], [0.403, 8.743, 5.661], [2.076, 5.134, 8.021], [9.358, 0.05, 8.872], [3.682, 5.298, 8.243], [0.218, 3.483, 5.467], [10.279, 6.094, 5.778], [7.656, 1.917, 5.541], [4.151, 6.492, 11.104], [0.486, 6.071, 12.85], [7.292, 4.19, 12.643], [2.12, 3.963, 12.497], [0.621, 7.326, 6.401], [3.883, 5.519, 9.823], [3.562, 3.634, 15.198], [5.564, 9.305, 10.181], [7.15, 8.857, 10.28], [2.228, 7.192, 6.19], [0.36, 9.956, 15.161], [4.264, 2.882, 6.352], [7.805, 0.562, 6.406], [8.265, 0.832, 7.951], [9.818, 3.637, 10.65], [6.251, 1.951, 9.979], [6.633, 4.528, 9.991], [6.435, 10.212, 6.402], [4.238, 3.925, 7.609], [10.304, 6.51, 11.382], [4.31, 6.599, 7.489], [9.476, 5.203, 10.916], [3.308, 7.849, 7.199], [0.931, 2.884, 12.991], [1.069, 8.013, 9.255], [9.152, 0.403, 10.355], [7.058, 3.302, 6.089], [7.794, 8.117, 11.614], [7.198, 5.114, 15.566], [5.545, 3.432, 5.472], [0.199, 7.421, 7.985], [8.669, 3.021, 9.714], [9.497, 7.277, 18.891], [7.334, 4.48, 18.236], [4.11, 3.753, 21.007], [0.228, 3.756, 22.481], [6.01, 8.747, 16.805], [3.05, 7.062, 17.189], [5.526, 5.508, 20.524], [2.996, 5.502, 20.719], [2.67, 0.251, 22.53], [3.964, 8.941, 16.807], [6.774, 2.002, 22.107], [0.176, 5.677, 18.332], [8.247, 5.503, 20.719], [6.775, 9.001, 22.107], [2.049, 5.152, 17.842], [2.05, 2.268, 17.539], [9.904, 5.421, 16.48], [7.919, 7.251, 22.531], [5.479, 3.756, 22.479], [5.523, 2.006, 20.522], [3.286, 3.797, 17.114], [1.525, 9.0, 22.109], [5.818, 2.97, 14.433], [9.952, 3.761, 18.761], [1.524, 5.502, 22.11], [4.111, 7.253, 21.008], [1.816, 10.426, 15.656], [9.74, 2.039, 16.66], [1.524, 2.002, 22.107], [0.229, 0.255, 22.481], [8.378, 2.723, 14.646], [9.362, 3.753, 21.007], [9.361, 7.254, 21.007], [0.228, 7.257, 22.483], [0.274, 2.006, 20.524], [7.208, 2.178, 17.095], [9.372, 0.331, 18.768], [0.105, 6.774, 14.76], [5.787, 5.696, 18.425], [2.997, 9.002, 20.719], [8.671, 7.356, 14.902], [8.33, 3.927, 16.634], [7.92, 0.251, 22.53], [4.612, 3.622, 18.689], [8.276, 0.471, 16.855], [4.492, 1.724, 16.607], [2.669, 7.249, 22.532], [2.996, 2.004, 20.718], [6.768, 7.288, 17.803], [8.246, 9.003, 20.719], [2.987, 0.314, 17.212], [2.67, 3.752, 22.533], [1.376, 7.581, 18.142], [9.36, 0.253, 21.006], [4.202, 0.465, 18.868], [5.68, 1.74, 18.391], [6.682, 10.384, 17.98], [4.11, 0.253, 21.006], [5.478, 0.257, 22.48], [0.276, 5.507, 20.525], [8.247, 2.004, 20.717], [5.478, 7.256, 22.483], [0.046, 9.0, 18.455], [0.275, 9.006, 20.523], [1.431, 0.021, 18.462], [10.002, 0.596, 14.414], [6.775, 5.502, 22.109], [5.525, 9.006, 20.524], [4.188, 7.033, 18.906], [6.217, 7.556, 15.126], [7.92, 3.752, 22.532], [0.308, 1.898, 18.395], [7.364, 9.74, 15.583], [4.645, 2.55, 15.231], [2.007, 5.504, 12.514], [2.964, 6.59, 12.162], [0.054, 10.29, 11.982], [0.43, 8.677, 14.174], [3.004, 2.542, 12.162], [7.442, 6.593, 15.403], [7.52, 8.537, 14.445], [9.877, 2.11, 14.917], [4.436, 2.372, 11.862], [4.499, 5.594, 16.779], [9.99, 9.544, 16.544], [9.436, 7.872, 11.561], [5.112, 5.265, 14.48], [1.912, 6.726, 15.547]]}, "structure_after_r2SCAN": {"cell_angstrom": [10.5, 10.5, 28.0], "elements": "O Si Si O O Si Si O O Si O O Si O O O O O Si O O O O O O O O O Si O O Si O O O Si Si O O O Si O O O Si O O Si O O Si Si Si O Si O O O O Si O O Si Si Si O Si Si O O O O O O Hf O Hf Hf O O O O Hf Hf O Hf O O O O O O Hf Hf O O Hf Hf O O Hf O O Hf Hf O O O O Hf Hf O O Hf O O Hf O O O O O Hf O O Hf O Hf O Hf O O O O Hf O O O Hf O O O O Hf O Be Be O Ca O Be Be Be Be O O O O Ca O", "tags": "0111010000010110100011110101010100000000111101111010001110010101110110011122112221212211122212112211221222211112112111221212121112222212112211211111111111111111", "positions_angstrom": [[0.079, 10.281, 7.82], [6.992, 2.913, 13.496], [6.662, 5.202, 11.422], [0.761, 3.567, 9.942], [1.404, 2.57, 7.616], [7.052, 3.163, 9.277], [5.028, 10.358, 7.184], [2.867, 2.865, 5.506], [10.083, 4.404, 7.839], [9.795, 4.608, 6.228], [2.537, 8.238, 8.588], [6.742, 1.643, 12.523], [1.362, 2.436, 5.994], [7.458, 9.028, 12.825], [5.186, 10.427, 11.279], [9.0, 10.304, 5.66], [7.322, 6.634, 11.56], [5.268, 10.115, 8.763], [1.043, 3.939, 8.416], [8.203, 4.44, 5.877], [0.602, 9.325, 10.004], [5.166, 5.577, 11.956], [1.676, 1.647, 12.516], [1.001, 6.775, 10.312], [4.459, 1.349, 6.88], [9.957, 2.968, 12.03], [0.972, 0.906, 5.604], [4.666, 7.947, 10.555], [0.024, 10.211, 6.182], [0.344, 3.226, 14.456], [4.045, 9.175, 6.651], [5.561, 1.503, 11.398], [6.815, 3.069, 7.66], [0.403, 8.743, 5.661], [2.076, 5.134, 8.021], [9.358, 0.05, 8.872], [3.682, 5.298, 8.243], [0.218, 3.483, 5.467], [10.279, 6.094, 5.778], [7.656, 1.917, 5.541], [4.102, 6.508, 11.096], [0.386, 6.131, 12.782], [7.281, 4.187, 12.5], [2.001, 4.02, 12.447], [0.621, 7.326, 6.401], [3.835, 5.531, 9.824], [3.352, 3.85, 15.024], [5.517, 9.309, 10.171], [7.088, 8.835, 10.203], [2.228, 7.192, 6.19], [0.123, 10.111, 15.024], [4.264, 2.882, 6.352], [7.805, 0.562, 6.406], [8.265, 0.832, 7.951], [9.763, 3.678, 10.604], [6.169, 2.021, 9.97], [6.62, 4.618, 9.908], [6.435, 10.212, 6.402], [4.238, 3.925, 7.609], [10.252, 6.547, 11.298], [4.31, 6.599, 7.489], [9.429, 5.259, 10.786], [3.308, 7.849, 7.199], [0.813, 2.958, 12.972], [1.07, 8.034, 9.243], [9.101, 0.377, 10.355], [7.058, 3.302, 6.089], [7.766, 8.175, 11.548], [7.013, 5.289, 15.408], [5.545, 3.432, 5.472], [0.199, 7.421, 7.985], [8.618, 3.023, 9.697], [9.245, 7.479, 18.729], [7.069, 4.71, 18.088], [3.822, 3.962, 20.84], [-0.06, 3.964, 22.314], [5.77, 8.947, 16.6], [2.809, 7.281, 17.016], [5.237, 5.716, 20.357], [2.708, 5.711, 20.552], [2.382, 0.46, 22.362], [3.73, 9.146, 16.632], [6.485, 2.21, 21.94], [-0.062, 5.883, 18.182], [7.959, 5.712, 20.552], [6.486, 9.21, 21.94], [1.812, 5.368, 17.708], [1.801, 2.475, 17.381], [9.707, 5.596, 16.326], [7.631, 7.46, 22.364], [5.191, 3.964, 22.312], [5.234, 2.214, 20.355], [3.021, 4.011, 16.936], [1.237, 9.209, 21.942], [5.627, 3.17, 14.297], [9.671, 3.964, 18.576], [1.236, 5.71, 21.942], [3.823, 7.462, 20.841], [1.58, 10.58, 15.517], [9.524, 2.195, 16.53], [1.236, 2.211, 21.94], [-0.06, 0.464, 22.313], [8.175, 2.822, 14.596], [9.073, 3.961, 20.84], [9.072, 7.463, 20.84], [-0.06, 7.466, 22.316], [-0.014, 2.215, 20.356], [6.973, 2.393, 16.995], [9.102, 0.525, 18.611], [-0.094, 6.895, 14.649], [5.511, 5.904, 18.267], [2.709, 9.21, 20.552], [8.485, 7.531, 14.804], [8.11, 4.116, 16.529], [7.632, 0.46, 22.363], [4.338, 3.83, 18.516], [8.016, 0.677, 16.69], [4.25, 1.934, 16.441], [2.381, 7.458, 22.365], [2.708, 2.213, 20.551], [6.475, 7.511, 17.657], [7.958, 9.212, 20.552], [2.743, 0.524, 17.05], [2.382, 3.96, 22.366], [1.088, 7.798, 17.879], [9.072, 0.462, 20.839], [3.936, 0.669, 18.708], [5.411, 1.946, 18.231], [6.4, 10.585, 17.774], [3.821, 0.462, 20.839], [5.19, 0.466, 22.313], [-0.013, 5.716, 20.358], [7.958, 2.212, 20.55], [5.19, 7.465, 22.316], [-0.222, 9.203, 18.293], [-0.014, 9.215, 20.356], [1.176, 0.222, 18.295], [9.815, 0.762, 14.25], [6.487, 5.71, 21.942], [5.237, 9.214, 20.357], [3.892, 7.234, 18.744], [6.023, 7.728, 14.95], [7.632, 3.96, 22.364], [0.068, 2.088, 18.243], [7.152, 9.932, 15.404], [4.43, 2.768, 15.075], [1.913, 5.56, 12.514], [2.953, 6.593, 12.201], [0.047, 10.317, 11.949], [0.231, 8.818, 14.055], [2.862, 2.599, 12.104], [7.239, 6.768, 15.247], [7.378, 8.709, 14.318], [9.685, 2.255, 14.824], [4.272, 2.372, 11.758], [4.254, 5.804, 16.611], [9.728, 9.739, 16.387], [9.399, 7.915, 11.439], [4.901, 5.486, 14.349], [1.735, 6.842, 15.354]]}, "run_times": ["melt and quench of 2 cells with the learned potential PET-MAD, 64 runs (160 atoms): 3,147 to 11,234 s each on 4 vCPUs (AMD EPYC, Intel Xeon).", "r²SCAN relaxation, 128 runs (160 atoms): 100 to 1,109 s each on 16 vCPUs (AMD EPYC, Intel Xeon).", "HSE06 single point, 4 runs (160 atoms): 388 to 697 s each on 16 vCPUs (AMD EPYC, Intel Xeon)."]}